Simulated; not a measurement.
{"formula": "ErZnSn2", "space_group": "P4/nmm", "property": "Bader charges", "method": {"name": "r²SCAN, with Bader's analysis of the density", "program": "our DFT code", "known_error": "In our tests on ten compounds of lanthanides with 4f in the core, our DFT code's charge on the lanthanide was 0.03 to 0.08 e higher than VASP's, and no other element's differed by more."}, "notes": ["Sites are numbered by element in the order of the structure's list, and are given only where an element's atoms differ by 0.05 e or more.", "A Bader charge is not an oxidation state: in a salt it's usually smaller, and in an alloy it also counts how the atoms share the space.", "Our own script averages the atoms' charges, and gives any maximum of the density on a bond between two like atoms of a non-metal or metalloid to those atoms.", "Electrons between the atoms, as in an electride, count as an atom's unless the density has a maximum there.", "The values leave out spin–orbit coupling.", "The remaining notes are on the crystal's structure and ground state.", "Er is calculated as trivalent, with its 4f electrons held in the core, so their moment and levels are left out. Its PAW file is pslibrary's, regenerated with an added f projector that was set by agreement with VASP.", "r²SCAN puts grey tin, the reference for Sn, about 0.1 eV per atom too far below white tin, the metal (against the real difference in Mehl et al., arXiv:2010.07168). So a metal's formation energy can be about 0.1 eV too high for each Sn atom, as our fit to measured intermetallics also finds, with a wide scatter. That changes its energy above the hull only where elemental Sn is a competing phase.", "The ground state's values with spin–orbit coupling are our DFT code's without it, plus the changes that VASP finds in r²SCAN, since our DFT code can't add it with our PAW files that hold 4f electrons in the core."], "values": {"mean_charges_e": {"Er": 1.46, "Zn": -0.19, "Sn": -0.63}, "charges_of_unlike_sites_e": {"Sn1": -0.55, "Sn2": -0.72}, "mean_basin_volumes_Å3": {"Er": 17.2, "Zn": 17.4, "Sn": 28.1}}, "structure": {"origin_choice": 2, "cell": {"a": 4.309, "c": 9.774}, "sites": [["Er", "2c", 0.25, 0.25, 0.2494], ["Zn", "2a", 0.75, 0.25, 0], ["Sn", "2b", 0.75, 0.25, 0.5], ["Sn", "2c", 0.25, 0.25, 0.819]], "relaxed_in": "r²SCAN", "starting_structure": "a calculated one from the Open Quantum Materials Database"}, "ground_state": {"method": "r²SCAN", "program": "our DFT code", "energy_above_hull_meV_per_atom": 31, "magnetic_order_without_4f_moments": "none"}, "run_times": {"this_property": ["Our DFT code, r²SCAN single point with Bader charges (8 atoms, 486 k-points): 27 s on 4 vCPUs (AMD EPYC)."]}}